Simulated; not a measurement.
{"formula": "CaGeCl4", "space_group": "C2", "property": "relaxed structure and formation energy", "method": {"name": "r²SCAN+rVV10", "program": "dft", "known_error": "On layered crystals in our tests, it missed measured formation enthalpies by 0.08 eV per atom and volumes by 1.9% on average. Its competing phases and elements may have used any of our builds. Put on one zero, their energies agreed within 0.13 meV per atom in nine of ten, but about one magnetic run in fifty ended in another state."}, "notes": ["A learned potential took the relaxation's first steps, and DFT finished it. No distortion of lower symmetry was looked for, except any that an order of spins or orbitals brings, so the crystal may be unstable against one.", "The hull is built from a list of measured and predicted phases of these elements, in the same method. Most of those were relaxed by a learned potential and then loosely by DFT, which in a few left the potential's cell as it was.", "A label such as Cl1 counts that element's sites, in the structure's order.", "The formation energy is relative to fcc Ca, diamond Ge and Cl₂ molecules.", "Our list of phases has no other structure of this formula, so none was compared.", "The gap of a halide in r²SCAN+rVV10 is typically 25 to 35% too narrow, by our tests."], "structure": {"cell": {"a": 13.297, "b": 4.095, "c": 6.868, "beta": 120.16}, "sites": [["Ca", "2a", 0, 0, 0], ["Ge", "2b", 0, 0.5414, 0.5], ["Cl", "4c", 0.1226, 0.5037, 0.9521], ["Cl", "4c", 0.1256, 0.9374, 0.4623]], "relaxed_in": "r²SCAN+rVV10", "before_relaxation": {"source": "a calculated one from the Open Quantum Materials Database", "space_group": "C2", "cell": {"a": 14.25, "b": 4.108, "c": 6.951, "beta": 118.06}, "sites": [["Ca", "2a", 0, 0, 0], ["Ge", "2b", 0, 0.5447, 0.5], ["Cl", "4c", 0.1123, 0.5033, 0.9404], ["Cl", "4c", 0.1149, 0.9559, 0.4494]]}}, "values": {"formation_energy_eV_per_atom": -1.833, "energy_above_hull_meV_per_atom": 52, "cohesive_energy_eV_per_atom": 3.75, "band_gap_eV": 3.54, "gap_is_direct": false, "least_direct_gap_eV": 3.94, "density_g_per_cm3": 2.61, "volume_Å3_per_atom": 26.95, "magnetic_order": "none", "dimensions_of_bonding": 2, "is_polar": true, "nearest_neighbours_Å": {"Ge–Cl": 2.43, "Ca–Cl": 2.73}, "neighbours": {"Ca": "6 Cl (2 at 2.73, 2 at 2.75 and 2 at 2.76 Å) [CaCl₆ octahedron, angles 81 to 99°]", "Ge": "6 Cl (2 at 2.43, 2 at 2.69 and 2 at 3.07 Å)", "Cl1": "1 Ge at 2.69 Å and 2 Ca at 2.73 and 2.75 Å", "Cl2": "2 Ge at 2.43 and 3.07 Å and 1 Ca at 2.76 Å"}, "shortest_distances_of_other_pairs_Å": {"Ca–Ge": 3.91}, "lowest_mixture_of_other_formulas": [{"formula": "CaCl2", "space_group": "Pbca", "share_of_atoms": 0.5, "formation_energy_eV_per_atom": -2.808, "structure_is_by_analogy": true}, {"formula": "GeCl4", "space_group": "P2_1/c", "share_of_atoms": 0.417, "formation_energy_eV_per_atom": -1.155, "structure_is_from": "the Materials Project"}, {"formula": "Ge", "share_of_atoms": 0.083}], "energy_above_that_mixture_meV_per_atom": 52}, "notes_on_the_results": {"notes": ["Through its 6 Cl, Ca shares edges with 2 Ca and 4 Ge. Through its 6 Cl, Ge shares edges with 4 Ca and 2 Ge.", "The strongest bonds, judged by their lengths, form layers, and the shortest contact between those is Cl–Cl at 3.70 Å.", "The CaCl₂ in the mixture lies 10 meV per atom below a measured form, which is in space group Pnnm (COD 1011280).", "No moments survive from a start with parallel spins.", "The band gap is indirect, from a point near k = (0, 0.4, 0) to the zone-boundary point k = (1, 0, 0). The least direct gap lies at the zone-boundary point k = (1, 0, −0.5). Here k is in the reciprocal axes of the conventional cell."]}, "run_times": {"relaxation_and_ground_state": ["The learned potential PET-MAD, first guess at the structure, which DFT may not use (6 atoms): 15 s on 4 vCPUs (Intel Xeon).", "r²SCAN+rVV10 single point (6 atoms, 60 k-points, spin-polarised): 11 s on 4 vCPUs (Intel Xeon).", "r²SCAN+rVV10 relaxation (6 atoms, 60 k-points, 9 steps): 15 s on 4 vCPUs (Intel Xeon).", "r²SCAN+rVV10 relaxation (6 atoms, 240 k-points, 2 steps): 6 s on 16 vCPUs (Intel Xeon).", "r²SCAN+rVV10 single point with band energies, 2 runs (6 atoms, 60 k-points): 7 s (bands at 18 k-points) and 25 s (bands at 110 k-points) on 4 vCPUs (Intel Xeon).", "Together these used 6.5 vCPU-minutes."]}}